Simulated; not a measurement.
{"formula": "CeFe2GeO6", "space_group": "C2/m", "property": "Bader charges", "method": {"name": "r²SCAN+U (U = 1 eV on Ce and 2.5 eV on Fe), with Bader's analysis of the density", "program": "our DFT code", "known_error": "In our tests on over 100 crystals, our DFT code's and VASP's mean charges of an element differed by 0.01 e in the median, and by about 0.3 e at most, in perchlorates, where our DFT code's match a calculation with all the electrons."}, "notes": ["A Bader charge is not an oxidation state: in a salt it's usually smaller, and in an alloy it also counts how the atoms share the space.", "Our own script averages the atoms' charges, and gives any maximum of the density on a bond between two like atoms of a non-metal or metalloid to those atoms.", "The remaining notes are on the crystal's structure and ground state.", "In our tests on oxides, the gap in r²SCAN with a U missed measured ones by 0.5 eV on average, and was about as often too wide as too narrow.", "r²SCAN+U can choose the wrong magnetic order, or give one to a crystal that really has none."], "values": {"mean_charges_e": {"Ce": 2.39, "Fe": 1.42, "Ge": 2.54, "O": -1.29}, "mean_basin_volumes_Å3": {"Ce": 15.2, "Fe": 11.0, "Ge": 6.2, "O": 12.2}}, "structure": {"cell": {"a": 9.33, "b": 5.679, "c": 5.223, "beta": 122.71}, "sites": [["Ce", "2a", 0, 0, 0], ["Fe", "4i", 0.2586, 0, 0.7188], ["Ge", "2d", 0, 0.5, 0.5], ["O", "4i", 0.2767, 0, 0.1064], ["O", "8j", 0.0857, 0.2695, 0.361]], "relaxed_in": "r²SCAN+U (U = 1 eV on Ce and 2.5 eV on Fe)", "starting_structure": "a calculated one from the Alexandria database"}, "ground_state": {"method": "r²SCAN+U", "program": "our DFT code", "energy_above_hull_meV_per_atom": 216, "magnetic_order": "antiferromagnetic"}, "run_times": {"this_property": ["Our DFT code, r²SCAN+U single point with Bader charges (20 atoms, 168 k-points, spin-polarised): 54 s on 16 vCPUs (Intel Xeon)."]}}